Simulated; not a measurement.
{"formula": "C16H17NO2", "space_group": "P-1", "property": "Bader charges", "method": {"name": "r²SCAN+rVV10, with Bader's analysis of the density", "program": "our DFT code", "known_error": "In our tests on over 100 crystals, our DFT code's and VASP's mean charges of an element differed by 0.01 e in the median, and by about 0.3 e at most, in perchlorates, where our DFT code's match a calculation with all the electrons."}, "notes": ["Sites are numbered by element in the order of the structure's list, and are given only where an element's atoms differ by 0.05 e or more.", "A Bader charge is not an oxidation state: in a salt it's usually smaller, and in an alloy it also counts how the atoms share the space.", "Our own script averages the atoms' charges, and gives any maximum of the density on a bond between two like atoms of a non-metal or metalloid to those atoms.", "The remaining notes are on the crystal's structure and ground state.", "In a crystal of molecules, the gap in r²SCAN+rVV10 was typically 35 to 45% narrower than by G₀W₀ in our tests."], "values": {"mean_charges_e": {"C": 0.18, "H": 0.04, "O": -1.2, "N": -1.3}, "charges_of_unlike_sites_e": {"C1": -0.03, "C2": -0.04, "C3": 1.45, "C4": 0.1, "C5": -0.02, "C6": 0.02, "C7": 0.35, "C8": 0.3, "C9": 0.0, "C10": 0.0, "C11": -0.04, "C12": -0.01, "C13": -0.06, "C14": 1.01, "C15": -0.03, "C16": -0.06, "H1": 0.01, "H2": 0.06, "H3": 0.04, "H4": -0.02, "H5": 0.03, "H6": 0.0, "H7": 0.07, "H8": 0.02, "H9": 0.11, "H10": 0.06, "H11": 0.01, "H12": 0.05, "H13": 0.07, "H14": 0.04, "H15": 0.07, "H16": 0.04, "H17": 0.09}, "mean_basin_volumes_Å3": {"C": 9.0, "H": 6.3, "O": 17.8, "N": 11.3}}, "structure": {"cell": {"a": 7.748, "b": 9.287, "c": 9.909, "alpha": 107.06, "beta": 102.87, "gamma": 107.68}, "sites": [["C", "2i", 0.0284, 0.022, 0.1922], ["C", "2i", 0.1483, 0.4819, 0.6813], ["C", "2i", 0.158, 0.5596, 0.8398], ["C", "2i", 0.1683, 0.05, 0.7925], ["C", "2i", 0.1743, 0.9313, 0.6514], ["C", "2i", 0.1983, 0.2153, 0.7762], ["C", "2i", 0.2453, 0.3489, 0.9224], ["C", "2i", 0.2707, 0.5806, 0.1026], ["C", "2i", 0.2712, 0.7309, 0.1843], ["C", "2i", 0.3159, 0.3413, 0.0594], ["C", "2i", 0.3297, 0.072, 0.9283], ["C", "2i", 0.3322, 0.486, 0.1749], ["C", "2i", 0.3344, 0.7839, 0.3402], ["C", "2i", 0.3681, 0.2078, 0.0737], ["C", "2i", 0.3909, 0.5398, 0.331], ["C", "2i", 0.3928, 0.6901, 0.4137], ["H", "2i", 0.0419, 0.9413, 0.0935], ["H", "2i", 0.0091, 0.3789, 0.6175], ["H", "2i", 0.0501, 0.1398, 0.1826], ["H", "2i", 0.0629, 0.9145, 0.5515], ["H", "2i", 0.0675, 0.2007, 0.6942], ["H", "2i", 0.1448, 0.0433, 0.2912], ["H", "2i", 0.1581, 0.5742, 0.6335], ["H", "2i", 0.1488, 0.8122, 0.6592], ["H", "2i", 0.2245, 0.8043, 0.1302], ["H", "2i", 0.263, 0.4394, 0.6728], ["H", "2i", 0.3149, 0.9765, 0.6387], ["H", "2i", 0.3147, 0.2463, 0.7301], ["H", "2i", 0.3006, 0.9573, 0.9454], ["H", "2i", 0.3368, 0.9013, 0.4054], ["H", "2i", 0.4334, 0.4633, 0.3838], ["H", "2i", 0.4654, 0.0998, 0.9049], ["H", "2i", 0.4389, 0.7346, 0.5355], ["O", "2i", 0.118, 0.6779, 0.8805], ["O", "2i", 0.447, 0.2084, 0.1963], ["N", "2i", 0.2188, 0.4953, 0.9459]], "relaxed_in": "r²SCAN+rVV10", "starting_structure": "a measured one from the Crystallography Open Database"}, "ground_state": {"method": "r²SCAN+rVV10", "program": "our DFT code", "energy_above_hull_meV_per_atom": 139, "magnetic_order": "none"}, "notes_on_the_results": {"notes": ["The basins leave out 2% of the cell, where the density is under 0.001 electrons per bohr³.", "The remaining notes are on the crystal's structure and ground state.", "Its volume ends 7% smaller than in the measured structure from which it began. The calculation leaves out thermal and zero-point expansion."]}, "run_times": {"this_property": ["Our DFT code, r²SCAN+rVV10 single point with Bader charges (72 atoms, 80 k-points): 40 s on 16 vCPUs (Intel Xeon)."]}}